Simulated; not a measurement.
{"formula": "Gd8Sn3O8", "space_group": "C2/m", "property": "surface energy and work function", "of": {"face": "(1 0 0)", "terminations": ["Sn, with O at 0.38 Å beneath it as cut", "O, with Gd at 0.30 Å beneath it as cut"]}, "method": {"name": "r²SCAN on a slab", "program": "dft", "known_error": "In our r²SCAN tests on four faces of Fe and Ni, work functions were 0.25 to 1.0 eV too low, and Fe's mean surface energy matched measurement; other magnets' are untested."}, "notes": ["The slab was started in the crystal's magnetic order, and no other was tried at the face.", "The surface stress is rough: in our test on one face of a metal, it went from 0.8 to 1.9 N/m with the mesh and the thickness.", "The moments are sizes, for each element's outermost atoms, however deep those lie. Each is within a sphere whose radius is about 0.4 of its atom's shortest bond, so a change in that bond at the face changes the value by that alone.", "The cut breaks 14.0 Gd–Sn (3.39 to 3.56 Å), 3.5 Gd–O (2.28 Å) and 1.8 Sn–Sn (3.61 Å) bonds per nm², for the two new faces together.", "The slab's two sides differ, so its energy and stress are their means, and any pair of numbers is in the order of the terminations.", "The slab is bare and stoichiometric. A learned potential (PET-OMat, with Tb for Gd) chose its cut and starting positions, from which r²SCAN relaxed it, with its middle held. A reconstruction may have been missed, and no other thickness was tried.", "The values leave out spin–orbit coupling.", "The remaining notes are on the crystal's structure and ground state.", "Without a U, r²SCAN can turn an insulating oxide or halide with moments into a metal.", "r²SCAN can choose the wrong magnetic order in a metal."], "caution": "Some of these results are doubtful; see the notes after them.", "structure": {"cell": {"a": 14.07, "b": 3.809, "c": 14.999, "beta": 111.19}, "sites": [["Gd", "4i", 0.1214, 0, 0.6476], ["Gd", "4i", 0.2815, 0, 0.9137], ["Gd", "4i", 0.3556, 0, 0.5762], ["Gd", "4i", 0.4483, 0, 0.1782], ["Sn", "2a", 0, 0, 0], ["Sn", "4i", 0.1619, 0, 0.2499], ["O", "4i", 0.1213, 0, 0.7939], ["O", "4i", 0.1685, 0, 0.5118], ["O", "4i", 0.2946, 0, 0.0677], ["O", "4i", 0.471, 0, 0.3672]], "relaxed_in": "r²SCAN", "starting_structure": "a guess, made by putting other elements into another crystal's structure, and relaxing or resizing it with learned potentials", "slab": {"atoms": 38, "thickness_A": 13.1, "surface_cell": {"a": 3.81, "b": 15.0, "gamma": 90.0}}}, "values": {"mean_surface_energy_J_per_m2": 0.98, "work_function_eV": [3.3, 3.24], "mean_tensile_surface_stress_averaged_over_directions_N_per_m": 0.1, "outer_atoms_move_out_from_slab_middle_A": [{"Sn": -0.06}, {"O": -0.23}], "moment_within_spheres_of_topmost_atoms_μB": [{"Gd": 6.82}, {"Gd": 6.82}], "their_moment_within_spheres_in_the_crystal_μB": [{"Gd": 6.83}, {"Gd": 6.83}]}, "ground_state": {"method": "r²SCAN", "program": "dft", "energy_above_hull_meV_per_atom": 0, "magnetic_order": "antiferromagnetic", "kind_of_order_is_decided_in_this_method": false}, "notes_on_the_results": {"notes": ["The final run, on a finer mesh than the relaxation's, leaves forces of up to 0.09 eV/Å, so the moves are rough.", "Another cut of this face gives 0.98 J/m².", "The remaining notes are on the crystal's structure and ground state.", "The magnetic order is undecided, since the lowest states are too close to rank with confidence."]}, "run_times": {"this_property": ["The learned potential PET-OMat, first guess at the structure, which DFT may not use (19 atoms): 9 s on 4 vCPUs (AMD EPYC).", "The learned potential PET-OMat, screening and relaxations of candidate slabs, 3 runs (at most 96 atoms): from 56 s (1 face) to 6.2 min (16 faces) on 16 vCPUs (AMD EPYC), summing to 10 min.", "r²SCAN relaxation in a fixed cell, 2 runs (76 atoms, 20 k-points, spin-polarised, cell with vacuum): 11 min (7 steps) and 17 min (9 steps) on 32 vCPUs (AMD EPYC).", "r²SCAN relaxation in a fixed cell, 2 runs (38 atoms, 30 k-points, spin-polarised, cell with vacuum, 6 steps): 3.9 to 6.2 min each on 16 vCPUs (AMD EPYC).", "r²SCAN single point, 4 runs (spin-polarised): from 4.0 min (38 atoms, 300 k-points) to 16 min (76 atoms, 30 k-points, cell with vacuum) on 32 vCPUs (AMD EPYC), summing to 34 min.", "r²SCAN single point, 4 runs (spin-polarised): from 4.1 min to 8.0 min (both of those: 38 atoms, 60 k-points, cell with vacuum) on 16 vCPUs (AMD EPYC), summing to 22 min.", "Together these used 44 vCPU-hours.", "These runs were for 4 cuts of its faces together."]}}